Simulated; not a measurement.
{"formula": "ScRu2", "space_group": "P6_3/mmc", "property": "surface energy and work function", "of": {"face": "(1 0 -1 1)", "terminations": ["Ru, with ScRu at 0.38 Å beneath it as cut", "ScRu, with Sc at 0.66 Å beneath it as cut"]}, "method": {"name": "r²SCAN on a slab", "program": "dft", "known_error": "In our r²SCAN tests, work functions were 0.2 eV too low on average and up to 0.7 (37 faces of 16 crystals), and five elements' mean surface energies within 21% of measurement; compounds' are untested."}, "notes": ["The surface stress is rough: in our test on one face of a metal, it went from 0.8 to 1.9 N/m with the mesh and the thickness.", "The cut breaks 34.5 Sc–Ru (2.99 to 3.00 Å), 18.3 Ru–Ru (2.63 Å) and 10.1 Sc–Sc (3.13 to 3.17 Å) bonds per nm², for the two new faces together.", "The slab's two sides differ, so its energy and stress are their means, and any pair of numbers is in the order of the terminations.", "The slab is bare and stoichiometric. A learned potential (PET-OMat) chose its cut and starting positions, from which r²SCAN relaxed it, with its middle held. A reconstruction may have been missed, and no other thickness was tried."], "values": {"mean_surface_energy_J_per_m2": 2.37, "work_function_eV": [3.64, 3.41], "mean_tensile_surface_stress_averaged_over_directions_N_per_m": 2.7, "outer_atoms_move_out_from_slab_middle_A": [{"Ru": -0.2}, {"Sc": -0.27, "Ru": -0.31}]}, "structure": {"cell": {"a": 5.096, "c": 8.607}, "sites": [["Sc", "4f", "1/3", "2/3", 0.0682], ["Ru", "2a", 0, 0, 0], ["Ru", "6h", 0.828, 0.656, 0.25]], "relaxed_in": "r²SCAN", "starting_structure": "a calculated one from the Materials Project", "slab": {"atoms": 36, "thickness_A": 11.8, "surface_cell": {"a": 5.1, "b": 10.0, "gamma": 75.2}}}, "ground_state": {"method": "r²SCAN", "program": "dft", "energy_above_hull_meV_per_atom": 0, "magnetic_order": "none"}, "notes_on_the_results": {"notes": ["Another cut of this face gives 2.34 J/m²."]}, "run_times": {"this_property": ["The learned potential PET-OMat, first guess at the structure, which DFT may not use (12 atoms): 9 s on 4 vCPUs (Intel Xeon).", "The learned potential PET-OMat, screening and relaxations of candidate slabs, 4 runs (at most 112 atoms): from 74 s (1 face) to 4.0 min (12 faces) on 16 vCPUs (AMD EPYC), summing to 8.1 min.", "r²SCAN relaxation in a fixed cell, 5 runs (cell with vacuum): from 26 s (24 atoms, 64 k-points, 5 steps) to 3.7 min (72 atoms, 16 k-points, 9 steps) on 16 vCPUs, summing to 10 min.", "r²SCAN single point, 9 runs: from 22 s (24 atoms, 121 k-points, cell with vacuum) to 2.0 min (72 atoms, 33 k-points, cell with vacuum) on 16 vCPUs (AMD EPYC), summing to 10 min.", "r²SCAN single point (12 atoms, 968 k-points): 27 s on 4 vCPUs (AMD EPYC).", "Together these used 7.7 vCPU-hours.", "These runs were for 5 cuts of its faces together."]}}